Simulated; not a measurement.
{"formula": "Y3Fe5O12", "space_group": "Ia-3d", "property": "the electronic and static permittivities, Born charges and optical vibrations at Γ", "method": {"name": "the dielectric response, starting from the crystal as relaxed in r²SCANh", "program": "our DFT code", "run_in": "r²SCAN, with HSE06's ε∞", "as_run": ["A magnet's response isn't set up here in r²SCANh, so the crystal was relaxed again in r²SCAN. Its cell is then 0.2% larger, and its gap on the k-mesh is 1.52 eV."], "in_general": "Perturbation theory gives the electronic permittivity and, except in most magnets, the Born charges. Where it can't take the ground state's functional, another stands in. Harmonic vibrations give the ions' part. Against measurements, r²SCAN's electronic permittivity was typically 5% off (HSE06's 2%), at worst 31% high or 66% low, and the top frequency 3%. Across 120 crystals, r²SCAN's static permittivity was typically 4% off below 20, and 21% above. Our DFT code gives the electrons' response and force constants. A repeat uses VASP. Our own scripts take slopes where runs give only forces or Berry phases, impose symmetry and sum rules, find the modes, and apply Gonze and Lee's formulas.", "caveats": ["Our DFT code calculated the vibrations at Γ and the Born charges in r²SCAN, from the forces and the Berry phases with atoms moved, for the relaxed crystal, in its magnetic order. Perturbation theory here doesn't take that functional with spin, so the electronic permittivity is HSE06's, on the same structure. In our tests HSE06's electronic permittivity was 5% below the measured one in MnO, and 7 to 25% below PBEsol+U's in four oxides."]}, "notes": ["A magnet's response isn't set up here in r²SCANh, so the crystal was relaxed again in r²SCAN. Its cell is then 0.2% larger, and its gap on the k-mesh is 1.52 eV.", "Our DFT code calculated the vibrations at Γ and the Born charges in r²SCAN, from the forces and the Berry phases with atoms moved, for the relaxed crystal, in its magnetic order. Perturbation theory here doesn't take that functional with spin, so the electronic permittivity is HSE06's, on the same structure. In our tests HSE06's electronic permittivity was 5% below the measured one in MnO, and 7 to 25% below PBEsol+U's in four oxides."], "structure": {"cell": {"a": 12.345}, "sites": [["Y", "24c", 0.125, 0, 0.25], ["Fe", "16a", 0, 0, 0], ["Fe", "24d", 0.375, 0, 0.25], ["O", "96h", 0.0271, 0.0566, 0.6506]], "relaxed_in": "r²SCANh", "starting_structure": "a measured one from the Crystallography Open Database"}, "values": {"electronic_permittivity": "4.6 (in HSE06, on the structure from r²SCAN)", "static_permittivity": 17.5, "refractive_index": "2.144 (in HSE06, on the structure from r²SCAN)", "birefringence": "0 (in HSE06, on the structure from r²SCAN)", "lowest_optical_vibration_at_Γ_in_cm⁻¹": "96 (in r²SCAN)", "highest_vibration_at_Γ_without_the_longitudinal_shift_in_cm⁻¹": "713 (in r²SCAN)", "highest_vibration_at_Γ_with_the_longitudinal_shift_in_cm⁻¹": 720}, "notes_on_the_results": {"notes": ["Electronic permittivity ε∞, with the ions held: 4.60. Well below the gap and above the vibrations, the mean gives a refractive index of 2.144.", "Born charges in e, as means over directions: Y +3.90, Fe1 +4.39, Fe2 +2.77 (principal values +2.40, +2.40 and +3.51), O −2.40 (principal values −3.25, −2.06 and −1.90).", "Static permittivity, with the ions free and the cell held: 17.5. Of the 12.9 that the ions add to the mean, 3.04 comes from the vibration at 298 cm⁻¹ (kinetic energy 61% O, 24% Fe and 16% Y), 2.19 from that at 313 cm⁻¹ (79% O and 20% Fe) and 1.26 from that at 138 cm⁻¹ (79% Y and 15% Fe). The lowest vibration that adds 0.1 or more is at 96 cm⁻¹ (64% Y, 23% Fe and 12% O), and adds 0.15. The polar vibrations' mean frequency, weighted by what each adds and taken over inverse squares, is 219 cm⁻¹.", "Optical vibrations at Γ, without the longitudinal shift, run from 96 to 713 cm⁻¹, and number 237. The lowest one's kinetic energy is 64% Y, 23% Fe and 12% O, and the highest one's 86% O and 14% Fe. With the field that a long polar wave brings, the highest frequency in any direction is 720 cm⁻¹, and that vibration's kinetic energy is 77% O and 20% Fe.", "For comparison, the crystal was relaxed again and calculated wholly in PBEsol, with a U of 3.5 eV on Fe. Its volume there is 0.5% smaller. That gives a mean electronic permittivity of 5.88 and a static one of 18.2, with the lowest vibration at 95 cm⁻¹."]}, "run_times": {"this_calculation": ["Our DFT code, r²SCAN single point, 2 runs (80 atoms, spin-polarised): 37 s (3×3×3 k-mesh) and 2.5 min (4×4×4 k-mesh) on 16 vCPUs.", "Our DFT code, r²SCAN relaxation (80 atoms, 3×3×3 k-mesh, spin-polarised, 4 steps): 1.7 min on 16 vCPUs (AMD EPYC).", "Our DFT code, r²SCAN single point with band energies, 3 runs (80 atoms, 4×4×4 k-mesh, spin-polarised): from 2.1 min (bands at 2 k-points) to 5.1 min (bands at 8 k-points) on 16 vCPUs, summing to 10 min.", "Our DFT code, r²SCAN finite-difference Γ-point phonons with their ground state (80 atoms, 3×3×3 k-mesh, spin-polarised): 40 min on 16 vCPUs (AMD EPYC).", "Our DFT code, r²SCAN single point with Berry-phase polarisation, 12 runs (80 atoms, 3×3×3 k-mesh, spin-polarised): 6.0 to 39 min each on 16 vCPUs, summing to 5.2 h.", "Our DFT code, HSE06 single point (80 atoms, 2×2×2 k-mesh, spin-polarised): 49 min on 16 vCPUs (Intel Xeon).", "Our DFT code, HSE06 DFPT permittivity and Born charges with their ground state (80 atoms, 2×2×2 k-mesh, spin-polarised): 4.3 h on 32 vCPUs (Intel Xeon).", "Our DFT code, PBEsol+U single point, 2 runs (80 atoms, spin-polarised): 72 s (4×4×4 k-mesh) and 95 s (3×3×3 k-mesh) on 16 vCPUs.", "Our DFT code, PBEsol+U relaxation (80 atoms, 3×3×3 k-mesh, spin-polarised, 5 steps): 4.2 min on 16 vCPUs (Intel Xeon).", "Our DFT code, PBEsol+U single point with band energies, 3 runs (80 atoms, 4×4×4 k-mesh, spin-polarised): from 2.1 min to 3.0 min (both of those: bands at 8 k-points) on 16 vCPUs, summing to 7.7 min.", "Our DFT code, PBEsol+U DFPT Γ-point phonons, permittivity and Born charges with their ground state (80 atoms, 3×3×3 k-mesh, 4×4×4 k-mesh for the field's response in a reduced basis, spin-polarised): 55 min on 32 vCPUs (AMD EPYC).", "Together these used 280 vCPU-hours."]}}